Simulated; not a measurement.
{"step": "NH3* → NH2* + H*", "covered_by": "Cl*, 8 in the cell, or 7.8 a nm²", "face": "Ir(111)", "about": "Part of a network of reactions for the thermal atomic layer deposition of Ir on itself. The slab was cut from the crystal at rev-vdW-DF2's lattice (a = 3.859 Å), and is 11.1 Å thick, with its lowest 67% of atoms held. In rev-vdW-DF2's tests of this slab with Cl, CO and an adatom, a finer k-mesh than the energies' moved an energy of adsorption by up to 0.02 eV (1.0%), a wider cell (where the site was the same) by 0.05 eV (2.3%), and more held layers by 0.06 eV (2.9%), where the percentages are of those energies' mean size.", "method": "Plane-wave PAW DFT in our DFT code. rev-vdW-DF2 made the structures and vibrations, from starts that learned potentials proposed, and r²SCAN+rVV10, optB88-vdW and RPBE are single points on those structures. optB88-vdW is close kin to rev-vdW-DF2, so their agreement shows little. RPBE has no dispersion, so it binds large fragments too weakly, to the slab and to each other. A star marks what is adsorbed. Energies are electronic, with no zero-point energy unless they say so. PET-MAD ran with D3 dispersion. The slab is Ir96, with its lowest 64 atoms held, in a cell of 1.03 nm² by 27.5 Å, with a dipole correction. Its k-mesh is 2×2 shifted for structures and 3×3 shifted for energies, which are extrapolated from a Gaussian smearing of 0.2 eV. Each energy had a search for lower electronic states. rev-vdW-DF2's also tested for a magnet, and the other methods have spin only where it found one. In a bond or a structure the slab's atoms are marked (s) and the layer's (l), and z is from the slab's highest atom under the layer alone. Atoms count as bonded within 1.22 times the sum of their covalent radii plus 0.1 Å, and hollows of different stacking aren't told apart. Wavenumbers are with the slab held still, so by the reduced mass the stretch of a bond to one of its atoms is too low, by up to about half where that atom is much the lighter. The layer is held still too, so the stretch of a heavy atom's bond to one of its light atoms can be several times too low. The layer's copies are spectators, and whatever the equation names is added to them. Every structure has that same count, which stay whole on the slab but are arranged anew, and its energy is taken against the layer alone, as its own search arranged it, which needn't be the lowest way. What is added can squeeze the spectators into the rest of a small cell, which can cost more than on a wide face at this coverage. Only a metal atom that is added, bare or in a complex, may bond to spectators, and not if one of its ligands is their like. Any other bond to one counts as another species, and so as another step. Whether such a layer would form, or last at a process's temperature, isn't tested here. Each reactant and product is at its lowest found, in a cell of its own with the whole layer.", "the_layer_alone_in_rev-vdW-DF2": {"copies_by_their_bonds": {"Cl to 1 Ir": 4, "Cl to 3 Ir": 4}}, "search": "The learned potential PET-MAD began 18 scans and 40 guesses with the bonds half made, tried tops in 80 further arrangements of the spectators, and refined the lowest. DFT tried 3 of its lowest paths, and a lower one may exist. Moves between sites, of the spectators too, are taken to be faster than the step.", "known_errors": ["Against 15 barriers of small molecules on Ru, Rh, Ir and NiAl, derived from measurements (three are those of functionals that match molecular beams, one of them RPBE), the mean absolute error was 0.41 eV (46% of the mean size) in rev-vdW-DF2, 0.50 (55%) in r²SCAN+rVV10, 0.35 (39%) in optB88-vdW and 0.16 (18%) in RPBE. On average rev-vdW-DF2 put the 7 from the gas 0.56 eV (77%) too low, the 5 splittings on the surface 0.29 eV (31%) too low and the 3 recombinations 0.28 eV (22%) too high. In rev-vdW-DF2, 29 differences between them of over 0.2 eV (0.87 on average) were 58% off, and 86% had the right sign. So rev-vdW-DF2 missed our pass mark (0.2 eV and 25%, with differences under 50% off and 85% right in sign). RPBE met it. Trends between faces are barely tested. No measured case had a halogen, a precursor or a large ligand, or was on Mo or a silicide.", "That check is of clean faces. Among spectators only two values were checked, water's binding among O on Ru and CO's barrier to burning among O on Rh (with 0.44 of a layer, against the measured 0.5), and the mean absolute error was 0.18 eV (20% of the mean size) in rev-vdW-DF2, 0.33 (37%) in r²SCAN+rVV10, 0.18 (21%) in optB88-vdW and 0.27 (30%) in RPBE. These are too few for a pass.", "A lower arrangement may exist. A fragment that is no step's reactant has seldom had such a start.", "Of 161 random states and tops on covered faces, a search twice as long from another seed found one lower by over 0.1 eV for 29 (18%), by 1.12 eV at most, and only a higher one for 25. It found one for 1 of the 2 that had none.", "In 14 random cases with no spin in the narrower cells, VASP's r²SCAN+rVV10 gave the saddles' heights over their two ends within 0.008 eV of this program's on average (1.0% of their mean size), and 0.04 eV at worst."], "outcome": "The top is a saddle that was converged on DFT's forces, with a negative curvature along its mode. DFT relaxations from its two sides gave the structures before and after it. Those could stop at 0.05 eV/Å, so either may be a shelf and no true minimum.", "top_above_the_reactants_eV": {"covered": {"rev-vdW-DF2": 2.0, "r²SCAN+rVV10": 2.13, "optB88-vdW": 2.03, "RPBE": 2.11, "range": "0.13 eV, 6% of their mean size (0.13 eV without RPBE)"}, "clean": {"rev-vdW-DF2": 1.32, "r²SCAN+rVV10": 1.41, "optB88-vdW": 1.33, "RPBE": 1.38}}, "top_above_the_free_molecule_eV": {"covered": {"rev-vdW-DF2": 0.42, "r²SCAN+rVV10": 0.34, "optB88-vdW": 0.43, "RPBE": 1.26, "range": "0.92 eV, 150% of their mean size (0.09 eV without RPBE)", "signs": "agree"}, "clean": {"rev-vdW-DF2": 0.01, "r²SCAN+rVV10": -0.07, "optB88-vdW": 0.05, "RPBE": 0.64}}, "top_above_the_products_eV": {"covered": {"rev-vdW-DF2": 0.56, "r²SCAN+rVV10": 0.59, "optB88-vdW": 0.58, "RPBE": 0.55, "range": "0.04 eV, 7% of their mean size (0.03 eV without RPBE)"}, "clean": {"rev-vdW-DF2": 1.02, "r²SCAN+rVV10": 1.16, "optB88-vdW": 1.0, "RPBE": 0.94}}, "reaction_energy_eV": {"covered": {"rev-vdW-DF2": 1.44, "r²SCAN+rVV10": 1.54, "optB88-vdW": 1.45, "RPBE": 1.56, "range": "0.12 eV, 8% of their mean size (0.10 eV without RPBE)", "signs": "agree"}, "clean": {"rev-vdW-DF2": 0.3, "r²SCAN+rVV10": 0.25, "optB88-vdW": 0.33, "RPBE": 0.44}}, "rise_of_the_top_from_the_clean_face_eV": {"rev-vdW-DF2": 0.4, "r²SCAN+rVV10": 0.41, "optB88-vdW": 0.37, "RPBE": 0.62, "range": "0.25 eV, 56% of their mean size (0.04 eV without RPBE)", "signs": "agree"}, "rates": {"about": "By transition-state theory, at kT/h over the highest in free energy of the top and the two sides, with no tunnelling, diffusion or count of equivalent paths. Where two fragments meet, a constant is per site, and is to be multiplied by both coverages. The adsorbate's atoms vibrate harmonically on a rigid slab, with imaginary modes and those under 50 cm⁻¹ raised to that, which understates the entropy of what is loosely bound. They leave out the layer's own vibrations and the entropy of its arrangements.", "°C": [200, 300, 400], "forward": {"rev-vdW-DF2_zero_point_change_to_the_top_eV": -0.23, "rev-vdW-DF2_prefactor_over_the_top_at_300_°C_per_s": "1.3e+13", "log10_rate_constant_per_s": {"rev-vdW-DF2": [-5.9, -2.5, -0.1], "r²SCAN+rVV10": [-7.3, -3.6, -1.1], "optB88-vdW": [-6.2, -2.7, -0.3], "RPBE": [-7.1, -3.5, -0.9], "range": [1.4, 1.1, 1.0], "range_without_RPBE": [1.4, 1.1, 1.0]}}, "backward": {"rev-vdW-DF2_zero_point_change_to_the_top_eV": -0.11, "rev-vdW-DF2_prefactor_over_the_top_at_300_°C_per_s": "2.5e+13", "log10_rate_constant_per_s": {"rev-vdW-DF2": [8.5, 9.5, 10.2], "r²SCAN+rVV10": [8.2, 9.2, 9.9], "optB88-vdW": [8.3, 9.3, 10.0], "RPBE": [8.6, 9.6, 10.2], "range": [0.4, 0.4, 0.3], "range_without_RPBE": [0.3, 0.3, 0.3]}}, "from_the_gas": {"about": "Of an ideal gas that is trapped at every collision, and then either leaves or takes this step, on 15 sites a nm². It assumes a free way to where the path begins, which may be a ready hole in the layer, so the real chance may be orders of magnitude lower.", "collisions_per_site_and_s_at_10_Pa": [20000.0, 18000.0, 16000.0], "log10_chance_per_collision_if_the_way_in_is_free": {"rev-vdW-DF2": [-7.0, -6.3, -5.8], "r²SCAN+rVV10": [-6.2, -5.7, -5.3], "optB88-vdW": [-7.1, -6.4, -5.9], "RPBE": [-16.0, -13.7, -12.1], "range": [9.8, 8.0, 6.8], "range_without_RPBE": [0.9, 0.7, 0.6]}}}, "in_rev-vdW-DF2": {"apart": {"NH3*": "N to 1 Ir", "H*": "H to 1 Ir", "NH2*": "N to 2 Ir"}, "along_the_path": {"before": {"eV_against_the_top_on_the_structures_mesh": -1.87, "parting_N1–H4_Å": 1.03, "bonded": "N to 1 Ir"}, "top": {"eV_against_the_top_on_the_structures_mesh": 0.0, "parting_N1–H4_Å": 1.77, "bonded": "N to 1 Ir; H to 1 Ir"}, "after": {"eV_against_the_top_on_the_structures_mesh": -0.01, "parting_N1–H4_Å": 1.98, "bonded": "N to 1 Ir; H to 1 Ir"}}, "at_the_top": {"bonds_to_the_slab_Å": {"N1–Ir(s)": [1.95], "H4–Ir(s)": [1.64]}, "own_bonds_Å": {"N1–H2": 1.02, "N1–H3": 1.02}, "bader_charge_e": 0.01, "bader_charges_e": {"N1": -0.94, "H2": 0.42, "H3": 0.41, "H4": 0.11}, "work_function_eV": {"the_layer_alone": 6.01, "with_it": 5.71}, "wavenumbers_cm-1": "226i 235 274 364 535 595 725 826 1456 1461 3309 3454", "to_the_nearest_spectators_Å": ["H2–Cl(l) 2.36", "H3–Cl(l) 2.43", "H4–Cl(l) 2.59"], "structure_Å": "N1 0.00 0.00 2.00; H2 0.75 -0.44 2.55; H3 -0.69 0.53 2.54; H4 -0.86 -1.43 1.43; Ir(s) 0.06 0.07 0.05; Ir(s) -1.34 -2.31 0.12; Cl(l) 1.63 -2.62 2.33; Cl(l) -3.08 0.12 2.33; Cl(l) -2.13 -3.61 2.03"}}, "run_times": ["a search for a fragment's layers with the learned potential PET-MAD (112 atoms): 2,053 s on 16 vCPUs (AMD EPYC).", "anneals by molecular dynamics, and relaxations with a learned potential, and not DFT (104 atoms): 101 s on one shared H100.", "relaxations with a learned potential, and not DFT (104 atoms): 1 s on one shared H100.", "rev-vdW-DF2 relaxation of a slab in our DFT code, 5 runs (104 atoms): 65 to 126 s each on 16 vCPUs (AMD EPYC, Intel Xeon).", "rev-vdW-DF2 single point on a slab in our DFT code, with a search for lower electronic states, 3 runs (104 to 108 atoms): 75 to 490 s each on 16 vCPUs (AMD EPYC).", "a search for a fragment's poses with the learned potential PET-MAD (100 atoms): 77 s on 16 vCPUs (AMD EPYC).", "a search for a step's saddles with the learned potential PET-MAD, 2 runs (100 to 108 atoms): 969 to 2,360 s each on 16 vCPUs (AMD EPYC, Intel Xeon).", "a search for a fragment's poses among spectators with the learned potential PET-MAD (108 atoms): 562 s on 16 vCPUs (Intel Xeon).", "rev-vdW-DF2 search for a saddle and its ends in our DFT code, with the learned potential PET-MAD choosing the steps (108 atoms): 1,348 s on 16 vCPUs (Intel Xeon).", "r²SCAN+rVV10 single point on a slab in our DFT code, with a search for lower electronic states, 2 runs (104 to 108 atoms): 242 to 288 s each on 16 vCPUs (AMD EPYC).", "optB88-vdW single point on a slab in our DFT code, with a search for lower electronic states, 2 runs (104 to 108 atoms): 56 to 114 s each on 16 vCPUs (AMD EPYC, Intel Xeon).", "RPBE single point on a slab in our DFT code, with a search for lower electronic states, 2 runs (104 to 108 atoms): 60 to 75 s each on 16 vCPUs (AMD EPYC).", "rev-vdW-DF2 force constants of an adsorbate by finite differences in our DFT code (108 atoms): 623 s on 16 vCPUs (AMD EPYC)."]}